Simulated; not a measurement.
{"formula": "Sc3Ru3Ga2B", "space_group": "P-62m", "property": "Bader charges", "method": {"name": "r²SCAN, with Bader's analysis of the density", "program": "our DFT code", "known_error": "In our tests on over 100 crystals, our DFT code's and VASP's mean charges of an element differed by 0.01 e in the median, and by about 0.3 e at most, in perchlorates, where our DFT code's match a calculation with all the electrons."}, "notes": ["A Bader charge is not an oxidation state: in a salt it's usually smaller, and in an alloy it also counts how the atoms share the space.", "Our own script averages the atoms' charges, and gives any maximum of the density on a bond between two like atoms of a non-metal or metalloid to those atoms.", "Electrons between the atoms, as in an electride, count as an atom's unless the density has a maximum there."], "values": {"mean_charges_e": {"Sc": 1.54, "Ru": -0.83, "Ga": -0.79, "B": -0.52}, "mean_basin_volumes_Å3": {"Sc": 10.0, "Ru": 19.4, "Ga": 18.9, "B": 8.8}}, "structure": {"cell": {"a": 6.957, "c": 3.217}, "sites": [["Sc", "3f", 0.3655, 0, 0], ["Ru", "3g", 0.7624, 0, 0.5], ["Ga", "2d", "1/3", "2/3", 0.5], ["B", "1a", 0, 0, 0]], "relaxed_in": "r²SCAN", "starting_structure": "a calculated one from the Alexandria database"}, "ground_state": {"method": "r²SCAN", "program": "our DFT code", "energy_above_hull_meV_per_atom": 0, "magnetic_order": "none"}, "run_times": {"this_property": ["Our DFT code, r²SCAN single point with Bader charges (9 atoms, 735 k-points): 38 s on 4 vCPUs (AMD EPYC)."]}}